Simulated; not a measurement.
{"formula": "K3Co2O4", "space_group": "C2/c", "property": "refractive index and optical absorption", "method": {"name": "r²SCAN+U by independent particles, moved to HSE06's gap, without excitons, local fields, phonons or spin–orbit coupling", "program": "dft", "known_error": "We have no test on magnets, and in our tests on 54 other crystals with direct gaps over 1.2 eV, it missed the refractive index measured below the gap by 3% on average."}, "notes": ["In a magnet one shift for all transitions is crude, and those within an ion's own shell, which colour many such crystals, are missing.", "The onsets share the error of HSE06's gap. In our tests on 44 magnetic insulators of 3d metals, HSE06 missed the measured gap, mostly an edge of absorption, by 0.7 eV on average, and was usually too wide.", "The remaining notes are on the crystal's structure and ground state.", "In our tests on oxides, the gap in r²SCAN with a U missed measured ones by 0.5 eV on average, and was about as often too wide as too narrow.", "r²SCAN+U can choose the wrong magnetic order, or give one to a crystal that really has none.", "With a U, an order of the d orbitals can distort a crystal far more than it really does."], "caution": "The crystal's structure or ground state is in some doubt; see the notes after the results.", "values": {"refractive_index_at_long_wavelengths": 1.89, "electronic_permittivity": 3.57, "refractive_index_at_589_nm": 2.0, "refractive_index_at_589_nm_by_polarisation": {"along b": 1.81, "at 6° from a": 1.93, "nearly perpendicular to the ab plane": 2.22}, "birefringence_at_long_wavelengths": 0.279, "birefringence_at_589_nm": 0.416, "abbe_number": null, "onset_of_direct_absorption_at_1_per_μm_eV": 2.7, "onset_above_band_gap_eV": 0.09, "onset_of_direct_absorption_at_10_per_μm_eV": 2.72, "direct_absorption_at_589_nm_per_μm": 0, "efficiency_of_an_ideal_solar_cell_0.5_μm_thick_by_direct_absorption_percent": 8.4}, "structure": {"cell": {"a": 6.084, "b": 9.137, "c": 10.565, "beta": 90.83}, "sites": [["K", "4e", 0, 0.2978, 0.25], ["K", "8f", 0.0039, 0.3523, 0.5718], ["Co", "4a", 0, 0, 0], ["Co", "4e", 0, 0.9328, 0.25], ["O", "8f", 0.2004, 0.0733, 0.8859], ["O", "8f", 0.2056, 0.0662, 0.6134]], "relaxed_in": "r²SCAN+U (U = 2.3 eV on Co)", "starting_structure": "a guess, made by putting other elements into another crystal's structure, and relaxing or resizing it with learned potentials"}, "ground_state": {"method": "r²SCAN+U", "program": "dft", "energy_above_hull_meV_per_atom": 12, "magnetic_order": "ferromagnetic", "kind_of_order_is_decided_in_this_method": false}, "notes_on_the_results": {"notes": ["Every transition is moved up by 0.99 eV, which makes the least direct gap 2.70 eV, as in HSE06. The band gap in HSE06 is 2.61 eV, and without phonons nothing is absorbed between the two.", "The transition across r²SCAN+U's least direct gap, at Γ, is weak: its Kane energy 2|p|²/m is 0.28 eV, as a mean over polarisations. The first transition at that point whose mean Kane energy is 1 eV or more lies 2.47 eV higher. But absorption is strong just above that gap, so the transition across the least direct gap doesn't describe the edge.", "Some polarisation reaches 1 per μm at 2.70 eV, and at 3.00 eV all of them do, a spread of 0.30 eV. The first polarisation lies at 14° from c and the last at 16° from a, 87° apart.", "Up to 10 eV, the mean ε₂, smoothed by 0.1 eV, has 5 peaks, of which the lowest in energy and the most prominent are 1.5 at 2.8 eV, 2.1 at 4.4 eV, 4.1 at 5.8 eV and 3.9 at 7.0 eV.", "The mean index rises by 0.1781 from 656 to 486 nm, for an Abbe number of 5.6, which doesn't count, since the crystal absorbs at or near those wavelengths.", "Sunlight (AM1.5G) offers 4.9 mA/cm² above the band gap of 2.61 eV, of which a film 500 nm thick on a mirror, with no reflection at its front, absorbs 3.9 by direct transitions. With only the radiative loss of a perfect absorber with that gap, a film's efficiency would be 8.4%.", "The remaining notes are on the crystal's structure and ground state.", "The crystal's relaxation began in space group Cmcm with 18 atoms in the primitive cell, and didn't keep that symmetry.", "The magnetic order is undecided, since the lowest states are too close to rank with confidence.", "The gap depends on the order: in r²SCAN+U and on the same k-points, another state, with opposed spins and no net moment, has a gap that is 0.11 eV wider."]}, "run_times": {"this_property": ["HSE06 single point with band energies (18 atoms, 30 k-points, bands at 5 k-points, spin-polarised): 77 s on 16 vCPUs (Intel Xeon).", "r²SCAN+U single point with independent-particle optics (18 atoms, 128 k-points, 32-point k-mesh for the optics, 169 bands, k·p interpolation between the k-points, spin-polarised): 50 s on 16 vCPUs (Intel Xeon).", "r²SCAN+U single point with independent-particle optics (18 atoms, 128 k-points, 1 k-point for the optics, 48 empty bands, spin-polarised): 80 s on 16 vCPUs (Intel Xeon).", "Together these used 55 vCPU-minutes."]}}